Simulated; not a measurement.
{"formula": "CeNi2Sn2", "space_group": "P4/nmm", "property": "a calculation that gave no result", "of": {"calculation": "magnetocrystalline anisotropy", "settings": {"functional": "r2SCAN", "self-consistent": false}}, "method": {"name": "magnetocrystalline anisotropy, for the crystal as relaxed in r²SCAN", "program": "dft"}, "notes": ["The remaining notes are on the crystal's structure and ground state.", "r²SCAN leaves the 4f electron of trivalent Ce at the Fermi level, which can make an insulator a metal. A partly filled 4f shell has several states in r²SCAN, and a calculation can end in one that is up to 0.1 eV per atom above the lowest.", "r²SCAN can give a metal moments that are too large, or that the real one lacks, and can choose the wrong order."], "structure": {"origin_choice": 2, "cell": {"a": 4.446, "c": 10.051}, "sites": [["Ce", "2c", 0.25, 0.25, 0.239], ["Ni", "2a", 0.75, 0.25, 0], ["Ni", "2c", 0.25, 0.25, 0.6267], ["Sn", "2b", 0.75, 0.25, 0.5], ["Sn", "2c", 0.25, 0.25, 0.8756]], "relaxed_in": "r²SCAN", "starting_structure": "a calculated one from the Materials Project"}, "ground_state": {"method": "r²SCAN", "program": "dft", "energy_above_hull_meV_per_atom": 0, "magnetic_order": "antiferromagnetic"}, "notes_on_the_results": {"notes": ["The anisotropy is not settled, since the spins' response to spin–orbit coupling could not be solved."]}, "run_times": {"this_calculation": ["r²SCAN single point with force-theorem magnetic anisotropy, stopped by an error (20 atoms, 108 k-points, spin-polarised): 2.1 min on 16 vCPUs (AMD EPYC)."]}}